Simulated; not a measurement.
{"material": "Mg(0001) on TaN-ended Ta₂N(−12−11) (ε-Fe₂N structure)", "family": "metal films on conducting carbides and nitrides", "design": {"metal": "Mg(0001)", "substrate": "Ta2N(-12-11):TaN"}, "interface": "Mg(0001) on TaN-ended Ta₂N(−12−11) (ε-Fe₂N structure)", "metal_structure": "hcp", "model": "A clean film on a clean face, at 0 K. It is strained to a common cell with at least six of its atoms to a layer, and never to a smaller one or a multiple of that, even where the two lattices match, so it usually meets the face at many different sites. The work of adhesion is the work to part them, or twice the metal's surface energy if that is less. The contact angle follows from it by the Young–Dupré equation.", "method": "r²SCAN+rVV10 with PAW at 450 eV, in the DFT code. The learned potential PET-MAD searched for the face's reconstruction and the film's placing, and DFT relaxed the lowest that it found, with the ceramic's lower half held and the film's outer layers rigid. There is no dipole correction. Each material's crystal and surface energy, and an insulator's band edges, were calculated once beforehand, and aren't among this design's timed runs.", "check_against_measurements": {"summary": "The work of adhesion was compared with published wetting, mostly read at second hand (Samsonov 1980, Xiao 1996, Nicholas 1998, Frage 2002, and others). Nearly all is of liquid drops, whose works were divided by 0.78, the median ratio of the liquids' measured tensions to the calculated surface energies. Only six pairs on these crystals were scored, too few for a verdict. Changes between Ag, Cu, Co and Ni on TiN were 0.89 J/m² off, against 1.68 for predicting none. The one change of substrate was 2.7 J/m² off, against a single doubtful angle for Co on ZrN, so the least change is supported only for a change of metal. On TiN and TiC, Ag, Cu, Co and Sn came out 0.5 to 1.2 J/m² too high. Pairs that reacted in the laboratory or were disputed were left out, though some are allowed here, such as Co on TiC. The angle was not scored, and the height is unchecked. Those six are all on the rock salt structure. Two that were found later, Cu on Mo₂C and Ag on Ti₂SnC, were missed by 0.1 and 0.2 J/m². The second was calculated to wet fully, so its value is just twice silver's surface energy. The other structures are unchecked, as are films of Sb, Bi and compounds.", "properties": {"work of adhesion": {"bar": "missed, with an error in a change of 1.30 J/m² where at most 0.45 was allowed, on 4 independent changes where 8 were needed", "least_change_taken_as_resolved": "1.5 J/m²"}}}, "warnings": ["This face's ending names its highest atoms, or an ionic crystal's highest cation, which needn't make up its whole outer plane."], "caution": "Some of these results are doubtful; see the notes after them.", "work_of_adhesion_J_per_m2": 1.33, "work_to_part_J_per_m2": 2.49, "work_to_part_before_sides_relax_J_per_m2": 2.93, "work_to_part_by_PET_MAD_J_per_m2": 2.49, "given_back_as_sides_relax_J_per_m2": {"film": 0.25, "ceramic": 0.19}, "contact_angle_degrees": 0, "metal_surface_energy_J_per_m2": 0.66, "ceramic_surface_energy_mean_of_both_faces_J_per_m2": 2.78, "first_layer_above_highest_ceramic_atom_angstrom": 2.21, "first_layer_to_nearest_ceramic_atom": {"Mg–Ta": {"least_angstrom": 2.99, "mean_angstrom": 3.04, "film_atoms": 12, "film_atoms_near_the_least": 12, "near_means_within_angstrom": 0.35}, "Mg–N": {"least_angstrom": 2.25, "mean_angstrom": 3.21, "film_atoms": 12, "film_atoms_near_the_least": 4, "near_means_within_angstrom": 0.35}}, "in_the_top_angstrom_of_a_cell_of_the_bare_face": "2 N and 6 Ta", "area_angstrom2": 102.1, "film_principal_strains": [0.0126, -0.0427], "angle_as_laid_between_film_shortest_in_plane_bond_and_face_shortest_repeat_degrees": 10.7, "k_mesh": [3, 2, 1], "crystals": ["Ta₂N is indexed in P-31m, with a = 5.279 Å, c = 4.921 Å, as DFT relaxed it. It started from the Materials Project's entry mp-1079438, which PET-MAD relaxed first."], "structure_relaxed_by_PET_MAD": {"cell_angstrom": [[5.792, 7.075, 0.0], [-8.641, 7.075, 0.0], [0.0, 0.0, 29.176]], "elements": ["Ta", "Ta", "Ta", "Ta", "Ta", "Ta", "N", "N", "N", "N", "Ta", "Ta", "Ta", "Ta", "Ta", "Ta", "N", "N", "Ta", "Ta", "Ta", "Ta", "Ta", "Ta", "N", "N", "N", "N", "Ta", "Ta", "Ta", "Ta", "Ta", "Ta", "N", "N", "Ta", "Ta", "Ta", "Ta", "Ta", "Ta", "N", "N", "N", "N", "Ta", "Ta", "Ta", "Ta", "Ta", "Ta", "N", "N", "Ta", "Ta", "Ta", "Ta", "Ta", "Ta", "N", "N", "N", "N", "Ta", "Ta", "Ta", "Ta", "Ta", "Ta", "N", "N", "Mg", "Mg", "Mg", "Mg", "Mg", "Mg", "Mg", "Mg", "Mg", "Mg", "Mg", "Mg", "Mg", "Mg", "Mg", "Mg", "Mg", "Mg", "Mg", "Mg", "Mg", "Mg", "Mg", "Mg", "Mg", "Mg", "Mg", "Mg", "Mg", "Mg", "Mg", "Mg", "Mg", "Mg", "Mg", "Mg", "Mg", "Mg", "Mg", "Mg", "Mg", "Mg", "Mg", "Mg", "Mg", "Mg", "Mg", "Mg"], "positions_angstrom": [[-6.682, 5.478, 13.598], [0.534, 5.478, 13.596], [-1.384, 3.18, 13.61], [-2.805, 10.255, 13.613], [2.413, 7.81, 13.613], [-4.802, 7.812, 13.615], [-1.589, 5.273, 13.489], [-3.014, 12.345, 13.487], [0.323, 7.604, 13.486], [-6.894, 7.602, 13.487], [0.052, 9.75, 13.305], [1.467, 2.668, 13.303], [-3.742, 5.119, 13.301], [3.47, 5.11, 13.302], [-0.366, 0.306, 13.24], [-1.786, 7.387, 13.239], [-1.88, 1.547, 12.322], [-3.303, 8.624, 12.323], [-3.378, 2.769, 11.335], [-4.803, 9.842, 11.336], [-1.474, 5.134, 11.288], [-2.898, 12.208, 11.288], [0.474, 7.51, 11.289], [-6.744, 7.509, 11.29], [0.274, 9.648, 11.172], [1.698, 2.572, 11.171], [-3.607, 4.908, 11.171], [3.609, 4.907, 11.172], [-3.783, 7.062, 10.945], [3.434, 7.06, 10.944], [-1.87, 9.391, 10.943], [-0.447, 2.314, 10.942], [-5.735, 4.7, 10.968], [1.48, 4.699, 10.967], [-7.211, 5.906, 9.966], [0.006, 5.906, 9.966], [-0.046, 0.038, 8.975], [-1.471, 7.113, 8.975], [0.46, 9.472, 8.974], [1.884, 2.397, 8.974], [-3.403, 4.754, 8.974], [3.814, 4.754, 8.974], [-3.608, 6.893, 8.788], [3.608, 6.893, 8.788], [-1.678, 9.251, 8.788], [-0.253, 2.177, 8.788], [-1.838, 11.378, 8.619], [-0.414, 4.303, 8.619], [-5.725, 6.631, 8.619], [1.492, 6.631, 8.619], [-2.381, 1.95, 8.574], [-3.805, 9.024, 8.574], [1.892, 10.266, 7.622], [-5.324, 10.266, 7.622], [-5.412, 4.431, 6.736], [1.805, 4.431, 6.736], [-3.42, 6.739, 6.606], [3.796, 6.739, 6.606], [-1.487, 9.098, 6.606], [-0.062, 2.023, 6.606], [-1.685, 11.241, 6.297], [-0.261, 4.166, 6.297], [-5.561, 6.509, 6.298], [1.656, 6.509, 6.298], [1.37, 8.58, 6.499], [-5.846, 8.58, 6.499], [-2.348, 4.039, 6.504], [-3.772, 11.113, 6.504], [-7.742, 6.339, 6.347], [-0.525, 6.339, 6.347], [5.266, 7.505, 5.5], [-1.951, 7.505, 5.5], [-4.278, 15.354, 15.925], [-6.539, 17.172, 15.638], [-0.934, 10.616, 16.005], [-1.27, 14.84, 15.734], [-2.336, 17.714, 15.999], [-4.632, 19.543, 15.733], [0.992, 12.955, 16.005], [0.675, 17.176, 15.64], [-0.422, 20.064, 15.999], [-8.482, 14.844, 15.731], [2.926, 15.334, 15.93], [-3.214, 12.467, 15.733], [-3.788, 13.852, 18.502], [-4.795, 17.08, 18.423], [-7.956, 17.551, 18.515], [-0.774, 13.184, 18.454], [-1.85, 16.202, 18.529], [-2.864, 19.441, 18.438], [-6.035, 19.912, 18.531], [1.16, 15.542, 18.437], [0.084, 18.551, 18.514], [-6.729, 14.721, 18.446], [-4.113, 22.273, 18.503], [-2.702, 10.828, 18.459], [-5.076, 15.056, 21.114], [-6.271, 18.004, 21.114], [-0.756, 11.518, 21.114], [-1.95, 14.466, 21.114], [-3.145, 17.414, 21.114], [-4.34, 20.362, 21.114], [1.175, 13.877, 21.114], [-0.02, 16.824, 21.114], [-1.215, 19.772, 21.114], [-8.202, 15.645, 21.114], [3.106, 16.235, 21.114], [-3.881, 12.108, 21.114], [-3.636, 13.877, 23.676], [-4.831, 16.825, 23.676], [-7.956, 17.414, 23.676], [-0.51, 13.287, 23.676], [-1.705, 16.235, 23.676], [-2.9, 19.183, 23.676], [-6.026, 19.772, 23.676], [1.42, 15.645, 23.676], [0.226, 18.593, 23.676], [-6.762, 14.466, 23.676], [-4.095, 22.131, 23.676], [-2.441, 10.929, 23.676]]}, "structure_relaxed_by_DFT": {"cell_angstrom": [[5.792, 7.075, 0.0], [-8.641, 7.075, 0.0], [0.0, 0.0, 29.176]], "elements": ["Ta", "Ta", "Ta", "Ta", "Ta", "Ta", "N", "N", "N", "N", "Ta", "Ta", "Ta", "Ta", "Ta", "Ta", "N", "N", "Ta", "Ta", "Ta", "Ta", "Ta", "Ta", "N", "N", "N", "N", "Ta", "Ta", "Ta", "Ta", "Ta", "Ta", "N", "N", "Ta", "Ta", "Ta", "Ta", "Ta", "Ta", "N", "N", "N", "N", "Ta", "Ta", "Ta", "Ta", "Ta", "Ta", "N", "N", "Ta", "Ta", "Ta", "Ta", "Ta", "Ta", "N", "N", "N", "N", "Ta", "Ta", "Ta", "Ta", "Ta", "Ta", "N", "N", "Mg", "Mg", "Mg", "Mg", "Mg", "Mg", "Mg", "Mg", "Mg", "Mg", "Mg", "Mg", "Mg", "Mg", "Mg", "Mg", "Mg", "Mg", "Mg", "Mg", "Mg", "Mg", "Mg", "Mg", "Mg", "Mg", "Mg", "Mg", "Mg", "Mg", "Mg", "Mg", "Mg", "Mg", "Mg", "Mg", "Mg", "Mg", "Mg", "Mg", "Mg", "Mg", "Mg", "Mg", "Mg", "Mg", "Mg", "Mg"], "positions_angstrom": [[-6.687, 5.492, 13.542], [0.515, 5.474, 13.541], [-1.403, 3.174, 13.59], [-2.793, 10.258, 13.588], [2.402, 7.791, 13.587], [-4.812, 7.825, 13.592], [-1.622, 5.273, 13.454], [-3.04, 12.347, 13.459], [0.306, 7.619, 13.458], [-6.913, 7.625, 13.456], [0.058, 9.759, 13.264], [1.46, 2.678, 13.261], [-3.762, 5.116, 13.26], [3.454, 5.092, 13.265], [-0.38, 0.304, 13.247], [-1.797, 7.388, 13.247], [-1.899, 1.548, 12.325], [-3.316, 8.632, 12.326], [-3.384, 2.77, 11.306], [-4.807, 9.846, 11.306], [-1.471, 5.14, 11.28], [-2.895, 12.215, 11.282], [0.463, 7.502, 11.281], [-6.753, 7.503, 11.281], [0.274, 9.65, 11.16], [1.697, 2.574, 11.158], [-3.613, 4.904, 11.159], [3.604, 4.902, 11.161], [-3.808, 7.069, 10.946], [3.409, 7.063, 10.944], [-1.884, 9.414, 10.944], [-0.464, 2.338, 10.945], [-5.732, 4.694, 10.932], [1.484, 4.693, 10.932], [-7.209, 5.902, 9.959], [0.008, 5.902, 9.958], [-0.046, 0.038, 8.975], [-1.471, 7.113, 8.975], [0.46, 9.472, 8.974], [1.884, 2.397, 8.974], [-3.403, 4.754, 8.974], [3.814, 4.754, 8.974], [-3.608, 6.893, 8.788], [3.608, 6.893, 8.788], [-1.678, 9.251, 8.788], [-0.253, 2.177, 8.788], [-1.838, 11.378, 8.619], [-0.414, 4.303, 8.619], [-5.725, 6.631, 8.619], [1.492, 6.631, 8.619], [-2.381, 1.95, 8.574], [-3.805, 9.024, 8.574], [1.892, 10.266, 7.622], [-5.324, 10.266, 7.622], [-5.412, 4.431, 6.736], [1.805, 4.431, 6.736], [-3.42, 6.739, 6.606], [3.796, 6.739, 6.606], [-1.487, 9.098, 6.606], [-0.062, 2.023, 6.606], [-1.685, 11.241, 6.297], [-0.261, 4.166, 6.297], [-5.561, 6.509, 6.298], [1.656, 6.509, 6.298], [1.37, 8.58, 6.499], [-5.846, 8.58, 6.499], [-2.348, 4.039, 6.504], [-3.772, 11.113, 6.504], [-7.742, 6.339, 6.347], [-0.525, 6.339, 6.347], [5.266, 7.505, 5.5], [-1.951, 7.505, 5.5], [-4.304, 15.319, 15.9], [-6.546, 17.192, 15.604], [-0.911, 10.654, 15.956], [-1.302, 14.835, 15.699], [-2.365, 17.694, 15.958], [-4.635, 19.573, 15.695], [1.0, 12.981, 15.962], [0.656, 17.177, 15.608], [-0.462, 20.026, 15.953], [-8.494, 14.855, 15.692], [2.945, 15.349, 15.904], [-3.232, 12.474, 15.696], [-3.75, 13.858, 18.507], [-4.768, 17.057, 18.391], [-7.951, 17.52, 18.494], [-0.751, 13.164, 18.441], [-1.812, 16.2, 18.514], [-2.84, 19.429, 18.423], [-6.027, 19.877, 18.514], [1.194, 15.523, 18.409], [0.118, 18.55, 18.495], [-6.702, 14.712, 18.407], [-4.114, 22.238, 18.507], [-2.681, 10.808, 18.426], [-5.055, 15.029, 21.067], [-6.25, 17.977, 21.067], [-0.734, 11.492, 21.067], [-1.929, 14.44, 21.067], [-3.124, 17.387, 21.067], [-4.319, 20.335, 21.067], [1.197, 13.85, 21.067], [0.002, 16.798, 21.067], [-1.193, 19.746, 21.067], [-8.18, 15.619, 21.067], [3.127, 16.208, 21.067], [-3.86, 12.081, 21.067], [-3.614, 13.85, 23.63], [-4.809, 16.798, 23.63], [-7.935, 17.387, 23.63], [-0.489, 13.26, 23.63], [-1.684, 16.208, 23.63], [-2.879, 19.156, 23.63], [-6.004, 19.746, 23.63], [1.442, 15.619, 23.63], [0.247, 18.566, 23.63], [-6.74, 14.44, 23.63], [-4.074, 22.104, 23.63], [-2.42, 10.902, 23.63]]}, "work_of_adhesion_is_capped": "The calculated work to part is larger than the metal's own work of cohesion, so the work of adhesion is the latter. The work to part is the interface's, and a margin of under about 0.1 J/m² doesn't settle which would break first.", "notes_on_the_results": {"warnings": ["The first layer's atoms have moved sideways against one another by 0.7 Å in rms, so that layer has turned or rearranged under the rest of the film, and the results are for that structure. In PET-MAD this placing takes 2.49 J/m² to part, against a median of 2.49 for all 16."]}, "run_times": ["search of a film's placings with PET-MAD (120 atoms): 77 s on 16 vCPUs (AMD EPYC).", "r²SCAN+rVV10 relaxation of a slab, 5 runs (48 to 120 atoms): 33 to 573 s each on 16 vCPUs (AMD EPYC, Intel Xeon)."]}